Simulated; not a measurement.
{"formula": "Tl2YNpO6", "space_group": "Fm-3m", "property": "refractive index and optical absorption", "method": {"name": "r²SCAN by independent particles, moved to HSE06's gap, without excitons, local fields, phonons or spin–orbit coupling", "program": "dft", "known_error": "In our tests on 54 crystals with direct gaps over 1.2 eV, it missed the refractive index measured below the gap by 3% on average, while Abbe numbers were about a quarter too high, and absorption near the edge was often only half the measured."}, "notes": ["The onsets share the error of HSE06's gap. In our three tests on gaps that end in an empty f level, HSE06 without spin–orbit coupling lay 0 to 1.1 eV above the measured optical gap.", "The remaining notes are on the crystal's structure and ground state.", "The ground state's two gaps alone don't show whether spin–orbit coupling has inverted the bands.", "Where empty 5f levels set the gap, that in r²SCAN can be far narrower than a hybrid functional's, and we haven't tested it against measurement.", "With spin–orbit coupling a gap in r²SCAN is usually too narrow, unless the bands are inverted, so it needn't be nearer the real one than the gap without."], "caution": "Some of these results are doubtful; see the notes after them.", "values": {"refractive_index_at_long_wavelengths": 2.39, "electronic_permittivity": 5.7, "refractive_index_at_589_nm": 2.59, "abbe_number": null, "onset_of_direct_absorption_at_1_per_μm_eV": 1.78, "onset_above_band_gap_eV": 0.12, "onset_of_direct_absorption_at_10_per_μm_eV": 3.64, "direct_absorption_at_589_nm_per_μm": 3.2, "efficiency_of_an_ideal_solar_cell_0.5_μm_thick_by_direct_absorption_percent": 25.1}, "structure": {"cell": {"a": 8.594}, "sites": [["Tl", "8c", 0.25, 0.25, 0.25], ["Y", "4a", 0, 0, 0], ["Np", "4b", 0.5, 0.5, 0.5], ["O", "24e", 0.2646, 0, 0]], "relaxed_in": "r²SCAN", "starting_structure": "a calculated one from the Alexandria database"}, "ground_state": {"method": "r²SCAN", "program": "dft", "energy_above_hull_meV_per_atom": 86, "magnetic_order": "none"}, "notes_on_the_results": {"notes": ["Every transition is moved up by 1.32 eV, which makes the least direct gap 1.66 eV, as in HSE06. That is also its band gap.", "The transition across r²SCAN's least direct gap, at X, is forbidden or nearly so: its Kane energy 2|p|²/m is under 0.01 eV. No transition at that point up to 3.0 eV higher has a mean Kane energy of 1 eV.", "Up to 9 eV, the mean ε₂, smoothed by 0.1 eV, has 5 peaks, of which the lowest in energy and the most prominent are 1.3 at 2.4 eV, 6.3 at 3.9 eV, 8.8 at 6.9 eV and 8.8 at 8.5 eV.", "Light of 589 nm lies above the direct gap, so the index there is the real part of a complex one, which we haven't tested and which can change fast with the wavelength. The index doesn't rise from 656 nm to 486, where it is 2.60 and 2.48, so it has no Abbe number.", "Sunlight (AM1.5G) offers 23.7 mA/cm² above the band gap of 1.66 eV, of which a film 500 nm thick on a mirror, with no reflection at its front, absorbs 20.1. With only the radiative loss of a perfect absorber with that gap, a film's efficiency would be 25.1%. That is as uncertain as the absorption near the edge.", "The shift exceeds the gap that it corrects, so the strength of the absorption near the edge is uncertain. With an empty 5f shell, the real absorption can begin far under HSE06's gap. UO₃'s begins about 1 eV under it (Wei et al., Chem. Sci. 16, 6744, 2025), and uranyl salts absorb from 2.5 eV (Skrodzki et al., Sci. Rep. 8, 11629, 2018), though our HSE06 gives UO₂F₂ a gap of 5.0 eV. If p, d or f levels of Tl and Np form a band edge, spin–orbit coupling mixes them, which can brighten a weak or forbidden transition, though not one that parity forbids. r²SCAN misplaces the f levels of Np, so the transitions from or to them are unreliable.", "Spin–orbit coupling, which is left out, narrows the least direct gap by 0.24 eV, and may move the onsets by as much. The absorption at 589 nm could then be much stronger."]}, "run_times": {"this_property": ["HSE06 single point with band energies (10 atoms, 5×5×5 k-mesh, bands at 3 k-points): 47 s on 16 vCPUs (Intel Xeon).", "r²SCAN single point with independent-particle optics, 2 runs (10 atoms, 6×6×6 k-mesh): 11 s (1 k-point for the optics, 30 empty bands) and 88 s (51 empty bands, k·p interpolation between the k-points) on 4 vCPUs (Intel Xeon).", "Together these used 19 vCPU-minutes."]}}